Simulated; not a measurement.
{"formula": "Mg6ZnVO8", "space_group": "P4/mmm", "property": "effective masses", "method": {"name": "r²SCAN+U without spin–orbit coupling or phonons, as the bare bands' conductivity masses, averaged over each edge's carriers at 300 K", "program": "The DFT code and BoltzTraP2 26.3.1"}, "notes": ["A carrier's mass is the harmonic mean over directions.", "The distance to the next band is the least at one k-point, among the states within 0.1 eV of the edge.", "The moments are held in their order, which a real crystal may have lost at 300 K. Another order, even of nearly the same energy, can halve or double a heavy mass.", "Values are capped at 50 mₑ. A heavier mass is only rough, and the interpolation's noise can make it far too light.", "The calculated cell is nearly 16 copies of a smaller one. That folds the bands, so the next band can be the same one, brought from another wavevector.", "These masses can depend strongly on the U, and with the same U two codes differed by a quarter in one of our tests. Real carriers in such a crystal may hop as small polarons, which are left out.", "The remaining notes are on the crystal's structure and ground state.", "In our tests on oxides, the gap in r²SCAN with a U missed measured ones by 0.5 eV on average, and was about as often too wide as too narrow.", "r²SCAN+U can choose the wrong magnetic order, or give one to a crystal that really has none."], "caution": "Some of these results are doubtful; see the notes after them.", "structure": {"cell": {"a": 4.236, "c": 8.457}, "sites": [["Mg", "1a", 0, 0, 0], ["Mg", "1c", 0.5, 0.5, 0], ["Mg", "4i", 0, 0.5, 0.2493], ["Zn", "1b", 0, 0, 0.5], ["V", "1d", 0.5, 0.5, 0.5], ["O", "2e", 0, 0.5, 0.5], ["O", "2f", 0, 0.5, 0], ["O", "2g", 0, 0, 0.2476], ["O", "2h", 0.5, 0.5, 0.2452]], "relaxed_in": "r²SCAN+U (U = 1 eV on V)", "starting_structure": "a calculated one from the Materials Project"}, "values": {"electron_mass_mₑ": 0.38, "electron_masses_by_direction_mₑ": {"in the ab plane": 0.37, "along c": 0.41}, "electron_density_of_states_mass_mₑ": 0.37, "effective_density_of_conduction_states_at_300_K_per_cm3": 5.7e+18, "distance_to_the_next_conduction_band_of_its_spin_eV": 2.06, "hole_mass_mₑ": 5.6, "hole_masses_by_direction_mₑ": {"in the ab plane": 3.8, "along c": "over 50"}, "hole_density_of_states_mass_mₑ": 6.8, "effective_density_of_valence_states_at_300_K_per_cm3": 4.5e+20, "distance_to_the_next_valence_band_of_its_spin_eV": 0.08}, "ground_state": {"method": "r²SCAN+U", "program": "dft", "energy_above_hull_meV_per_atom": 54, "magnetic_order": "antiferromagnetic"}, "notes_on_the_results": {"notes": ["Holes: 3.75 mₑ in the ab plane and over 12000 along c, with a harmonic mean of 5.62. Their density-of-states mass, with all bands and valleys, is 6.84 mₑ. At the edge's own wavevector, the next band of its spin lies 0.20 eV lower. Among the states within 0.1 eV of the edge, that vertical distance falls to about 0.08 eV."], "on_the_method": {"known_error": "We have no test on magnets or on bands as narrow as its holes', whose masses depend strongly on the functional and the U, and whose real carriers often hop as small polarons."}}, "run_times": {"this_property": ["r²SCAN+U single point with band energies, 6 runs (32 atoms, 150 k-points, spin-polarised): from 12 s (bands at 1 k-point) to 59 s (bands at 320 k-points) on 16 vCPUs (AMD EPYC), summing to 3.5 min.", "BoltzTraP2, band interpolation and Boltzmann transport (32 atoms, 8 bands, 199 irreducible k-points): 5 s on 4 vCPUs (AMD EPYC).", "Together these used 57 vCPU-minutes."]}}